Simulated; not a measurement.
{"formula": "RbGdTeSe", "space_group": "R3m", "property": "magnetic ground state among collinear orders", "method": {"name": "r²SCAN+rVV10", "program": "dft", "known_error": "On compounds whose moments are Gd's in our tests, it told rightly whether a magnet has a net moment or is an antiferromagnet in 74 of 88, and gave a net moment to 14 of the 68 antiferromagnets. Its competing phases and elements may have used any of our builds. Put on one zero, their energies agreed within 0.13 meV per atom in nine of ten, but about one magnetic run in fifty ended in another state."}, "notes": ["The moments are spins alone, and a site's is that within a sphere whose radius is about 0.4 of its atom's shortest bond.", "The values with spin–orbit coupling rest on a further run, with no atom moved and the spins started along c. All the others leave it out.", "The gap in r²SCAN+rVV10 is typically 20 to 30% too narrow, by our tests.", "With spin–orbit coupling a gap in r²SCAN+rVV10 is usually too narrow, so it needn't be nearer the real one than the gap without.", "The nearest spins form triangles, whose three spins can't all be opposed. So a non-collinear order, which this search leaves out, may be lower."], "caution": "Some of these results are doubtful; see the notes after them.", "structure": {"cell": {"a": 4.375, "c": 24.559}, "sites": [["Rb", "3a", 0, 0, 0], ["Gd", "3a", 0, 0, 0.49], ["Te", "3a", 0, 0, 0.23], ["Se", "3a", 0, 0, 0.7626]], "relaxed_in": "r²SCAN+rVV10", "starting_structure": "a calculated one from the Open Quantum Materials Database"}, "values": {"magnetic_order": "antiferromagnetic", "kind_of_order_is_decided_in_this_method": true, "net_moment_μB_per_formula_unit": 0.0, "site_moments_μB": {"Gd": [7.0, -7.0]}, "with_spin_orbit": {"sizes_of_spin_moments_μB": {"Gd": 6.98}}, "without_it_on_the_same_k_points": {"sizes_of_spin_moments_μB": {"Gd": 7.0}}, "list_of_orders": [{"order": "the ground state's order (spins opposed in 2/3 of the Gd–Gd pairs at 4.38 Å and 1/3 at 8.57 Å)", "energy_meV_per_magnetic_atom": -1.4}, {"order": "spins opposed in 2/3 of the Gd–Gd pairs at 4.38 Å and 2/3 at 8.57 Å", "energy_meV_per_magnetic_atom": -1.3}, {"order": "spins opposed in none of the Gd–Gd pairs at 4.38 Å and all at 8.57 Å", "energy_meV_per_magnetic_atom": -0.1}, {"order": "parallel spins", "energy_meV_per_magnetic_atom": 0}]}, "ground_state": {"method": "r²SCAN+rVV10", "program": "dft", "energy_above_hull_meV_per_atom": 13}, "notes_on_the_results": {"notes": ["By their coarse meshes of k-points, the list's energies can be several meV off.", "Spins are opposed in 2/3 of the Gd–Gd pairs at 4.38 Å. The spins form alternating (101) layers, 3.7 Å apart.", "This is the lowest state found from four collinear starts. The list's distances and energies, per Gd, are from rougher runs with fewer k-points, on the structure relaxed from parallel spins. With the full k-points, and relaxed only where that promised a gain, this state lies 1.3 meV per Gd below parallel spins. Relaxing this order promised next to no gain, so its structure is the one to which the parallel start relaxed."]}}